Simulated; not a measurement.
{"formula": "WOTe7Br5", "space_group": "Pcca", "property": "relaxed structure and formation energy", "method": {"name": "r²SCAN+rVV10", "program": "dft", "known_error": "On crystals of molecules or chains in our tests, it missed measured formation enthalpies by 0.07 eV per atom and volumes by 3% on average. Its competing phases and elements may have used any of our builds. Put on one zero, their energies agreed within 0.13 meV per atom in nine of ten, but about one magnetic run in fifty ended in another state."}, "notes": ["The values with spin–orbit coupling rest on a further run, with no atom moved and the spins started along c. All the others leave it out.", "The hull is built from a list of measured and predicted phases of these elements, in the same method. Most of those were relaxed by a learned potential and then loosely by DFT, which in a few left the potential's cell as it was.", "In our tests the cohesive energies of 22 transition metals missed by 0.4 eV per atom on average, and a compound carries its elements' errors in proportion.", "A label such as Te1 counts that element's sites, in the structure's order.", "Our list of phases has no other structure of this formula, so none was compared.", "Its gap is called direct or indirect in the zone of the magnetic cell, which is twice as large as the crystal's primitive cell and folds its bands.", "r²SCAN+rVV10 can choose the wrong magnetic order, or give one to a crystal that really has none."], "caution": "Some of these results are doubtful; see the notes after them.", "structure": {"cell": {"a": 26.805, "b": 8.517, "c": 7.707}, "sites": [["W", "4d", 0.25, 0, 0.2129], ["O", "4d", 0.25, 0, 0.4856], ["Te", "4b", 0, 0.5, 0], ["Te", "8f", 0.0673, 0.2296, 0.4546], ["Te", "8f", 0.0866, 0.293, 0.0884], ["Te", "8f", 0.1373, 0.4253, 0.6128], ["Br", "4c", 0, 0.9687, 0.25], ["Br", "8f", 0.1585, 0.0521, 0.7494], ["Br", "8f", 0.2335, 0.2889, 0.2452]], "relaxed_in": "r²SCAN+rVV10", "before_relaxation": {"source": "a calculated one from the Materials Project", "space_group": "Pcca", "cell": {"a": 27.611, "b": 8.71, "c": 7.773}, "sites": [["W", "4d", 0.25, 0, 0.2388], ["O", "4d", 0.25, 0, 0.4933], ["Te", "4b", 0, 0.5, 0], ["Te", "8f", 0.0677, 0.2377, 0.4554], ["Te", "8f", 0.0825, 0.2877, 0.0849], ["Te", "8f", 0.1365, 0.4447, 0.5845], ["Br", "4c", 0, 0.9851, 0.25], ["Br", "8f", 0.1587, 0.0577, 0.7482], ["Br", "8f", 0.2318, 0.2878, 0.2448]]}}, "values": {"formation_energy_eV_per_atom": -0.465, "energy_above_hull_meV_per_atom": 4, "cohesive_energy_eV_per_atom": 3.05, "band_gap_eV": 0.58, "gap_is_direct": true, "least_direct_gap_eV": 0.58, "density_g_per_cm3": 5.63, "volume_Å3_per_atom": 31.42, "magnetic_order": "antiferromagnetic", "kind_of_order_is_decided_in_this_method": true, "net_moment_μB_per_formula_unit": 0.0, "formation_energy_with_spin_orbit_eV_per_atom": -0.461, "band_gap_with_spin_orbit_eV": 0.54, "dimensions_of_bonding": 1, "is_polar": false, "nearest_neighbours_Å": {"W–O": 1.75, "W–Br": 2.51, "Te–Te": 2.76, "Te–Br": 3.27}, "neighbours": {"W": "2 O at 1.75 and 2.10 Å (180° apart) and 4 Br at 2.51 Å [WO₂Br₄ octahedron, uneven bonds, angles 84 to 96°]", "O": "2 W at 1.75 and 2.10 Å (180° apart)", "Te1": "4 Te (2 at 2.95 and 2 at 2.99 Å)", "Te2": "3 Te (1 at 2.79, 1 at 2.92 and 1 at 2.95 Å) and 2 Br at 3.27 and 3.36 Å", "Te3": "3 Te (1 at 2.76, 1 at 2.92 and 1 at 2.99 Å)", "Te4": "2 Te at 2.76 and 2.79 Å (99° apart)", "Br1": "4 Te (2 at 3.27 and 2 at 3.36 Å)", "Br2 and Br3": "1 W at 2.51 Å"}, "shortest_distances_of_other_pairs_Å": {"W–W": 3.85}, "lowest_mixture_of_other_formulas": [{"formula": "Te2Br", "space_group": "Pnma", "share_of_atoms": 0.429, "formation_energy_eV_per_atom": -0.183, "structure_is_from": "the Materials Project"}, {"formula": "WOBr3", "space_group": "P4_2/mnm", "share_of_atoms": 0.357, "formation_energy_eV_per_atom": -1.092, "structure_is_from": "our own calculations"}, {"formula": "Te", "share_of_atoms": 0.214}], "energy_above_that_mixture_meV_per_atom": 4}, "notes_on_the_results": {"notes": ["DFT reaches this structure both by itself and after a learned potential has taken the relaxation's first steps. No distortion of lower symmetry was looked for, except any that an order of spins or orbitals brings, so the crystal may be unstable against one.", "Through its 2 O and 4 Br, W shares corners with 2 W (W–O–W 180°). That count leaves out Te.", "The strongest bonds, judged by their lengths, form chains, and the shortest contact between those is Te–Br at 3.36 Å.", "The formation energy is relative to bcc W, O₂ molecules, trigonal Te and solid Br₂.", "The relaxed crystal is itself among the listed phases, one from the Materials Project, and the Materials Project or the COD lists a sample in its space group.", "Where a spin is spread over several atoms, as here, the gap in r²SCAN+rVV10 was typically about half of HSE06's in our tests."]}, "run_times": {"relaxation_and_ground_state": ["The learned potential PET-MAD, first guess at the structure, which DFT may not use (56 atoms): 20 s on 4 vCPUs (AMD EPYC).", "r²SCAN+rVV10 single point, 29 runs: from 22 s (56 atoms, 24 k-points, spin-polarised, light settings) to 4.0 min (56 atoms, 64 k-points, spin-polarised) on 16 vCPUs, summing to 35 min.", "r²SCAN+rVV10 relaxation, 5 runs (spin-polarised): from 38 s (56 atoms, 24 k-points, 2 steps) to 5.3 min (112 atoms, 16 k-points, 2 steps) on 16 vCPUs, summing to 13 min.", "r²SCAN+rVV10 single point with band energies, 3 runs (112 atoms, spin-polarised): from 6.1 min (6 k-points, bands at 11 k-points) to 15 min (16 k-points, bands at 44 k-points) on 16 vCPUs (Intel Xeon), summing to 32 min.", "r²SCAN+rVV10+SOC single point with band energies (112 atoms, 6 k-points, bands at 11 k-points): 18 min on 32 vCPUs (Intel Xeon).", "Together these used 31 vCPU-hours."]}}